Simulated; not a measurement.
{"material": "amorphous In₅₉Sn₂₃Si₁₈ oxide", "family": "amorphous oxide semiconductors", "design": {"base": "In", "second": "Sn", "second_percent": 23, "third": "Si", "third_percent": 18, "fourth": null, "fourth_percent": 0}, "nominal_atomic_percent": {"In": 21.81, "O": 63.03, "Si": 6.65, "Sn": 8.5}, "method": "The learned potential PET-MAD-S 1.6 cooled 6 melts of about 100 atoms (starting temperature 3200 to 4100 K) at 70 to 90 K/ps, with its pressure corrected to DFT's, to 45% of their starting temperature, and then to 300 K in a few ps. r²SCAN+rVV10 then relaxed each glass's atoms and volume at 0 K. Springs kept the hot anions from pairing. So fast a quench leaves more disorder than a real glass has, and the composition may really crystallise or unmix. VASP then calculated the cells in r²SCAN+rVV10 at one k-point, without spin. A cell counts as relaxed if no force is over 0.15 eV/Å. A learned potential proposes how the ions follow a strain or a field, and directions in which it slides are pinned. That can leave one cell's modulus a fifth too high. The moduli are Voigt's averages, an upper bound. Neighbours are counted within 1.32 times the cation's usual distance to its three nearest anions, and their means are over the cations. The mean bond length averages each kind of bond's median. The formation energy is from the elements' crystals and molecules, whose runs had their own cutoff and k-meshes, with no correction. The electrons' responses are plain r²SCAN's. ε∞ is from our DFT code, by perturbation theory on a 3×3×3 mesh, with the cells as VASP had relaxed them. The ions' part of κ is VASP's, with Born charges from a finite field at one k-point. The spectrum is VASP's, of independent electrons on a 3×3×3 mesh, with the empty bands raised by HSE06's shift. Tauc's line is fitted where α is 30,000 to 200,000 per cm, and no gap is given where it ends well below the cells' lowest transitions. The index is at 633 nm, from our DFT code's ε∞, with that spectrum's dispersion.", "check_against_measurements": {"summary": "Against measurements on dense films and bulk glasses of oxides and oxynitrides, this method's mean error, and its root-mean-square error in a change, were: density 1% low and 5% (45 cases); Young's modulus 18% low and 21% (29 cases); index 1% high and 3% (34 cases); dielectric constant κ 3% low and 37% (76 cases); Tauc gap 13% low and 23% (31 cases, and 1 with no value). Over amorphous materials of all sorts, they were 1% high and 2% for 50 bond lengths, and 1% high and 13% for 53 coordination numbers. No formation energy or thermal conductivity was compared. Those cases had ε∞ from VASP's finite field at one k-point, so the index and κ with our DFT code's ε∞ haven't been compared with measurements.", "properties": {"density": {"bar": "met", "least_change_taken_as_resolved": "12%"}, "Young's modulus": {"bar": "missed, with an error in a change of 21% (23% among films), against a bar of 11% and 64% for predicting no change", "least_change_taken_as_resolved": "26%"}, "refractive index": {"bar": "missed, with an error in a change of 4.1% among films, against a bar of 3.5% and 19% for predicting no change", "least_change_taken_as_resolved": "7%"}, "dielectric constant κ": {"bar": "missed, with an error in a change of 37% (45% among films), against a bar of 15% and 90% for predicting no change", "least_change_taken_as_resolved": "57%"}, "mean bond length": {"bar": "missed, with an error in a change of 2.7% among films, against a bar of 2% and 22% for predicting no change", "least_change_taken_as_resolved": "4%"}, "mean coordination number": {"bar": "missed, with an error in a change of 13% (15% among films), against a bar of 10% and 69% for predicting no change", "least_change_taken_as_resolved": "17%"}}}, "density_g_per_cm3": {"mean": 6.111, "standard_error": 0.036, "cells": 6}, "youngs_modulus_gpa": {"mean": 105.82, "standard_error": 2.352, "cells": 6}, "refractive_index": {"mean": 2.037, "standard_error": 0.003, "cells": 4}, "static_dielectric_constant": {"mean": 13.553, "standard_error": 0.693, "cells": 4}, "mean_coordination": {"mean": 5.466, "standard_error": 0.015, "cells": 6}, "mean_bond_length_angstrom": {"mean": 2.07, "standard_error": 0.004, "cells": 6}, "formation_energy_ev_per_atom": {"mean": -2.009, "standard_error": 0.008, "cells": 6}, "reuss_lower_bound_on_youngs_modulus_gpa": 94.769, "neighbours": {"In": {"O": {"number": 5.788, "median_distance_angstrom": 2.168}}, "O": {"In": {"number": 2.011, "median_distance_angstrom": 2.168}, "Si": {"number": 0.426, "median_distance_angstrom": 1.634}, "Sn": {"number": 0.771, "median_distance_angstrom": 2.056}}, "Si": {"O": {"number": 4.05, "median_distance_angstrom": 1.634}}, "Sn": {"O": {"number": 5.745, "median_distance_angstrom": 2.056}}}, "notes_on_the_results": {"remarks": ["HSE06's highest filled and lowest empty levels at Γ, which may be a defect's, lie 2.62, 2.44, 2.46, 2.63 eV apart in the cells. It puts the six levels on each side of the gap 1.13 eV further apart, on average, than r²SCAN does.", "No Tauc gap is given, since the fitted line ends below the cells' lowest transitions.", "The cells' own indices are 2.030, 2.033, 2.041, 2.045, and those cells' mean density is 6.090 g/cm³."]}, "run_times": ["r²SCAN response to a field in our DFT code, 4 runs (100 to 103 atoms): 27 to 34 s each on one H100."]}